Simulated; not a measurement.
{"film": "amorphous In–Zn oxide (In:Zn = 1:1)", "defect": "an added O₂ molecule", "series": "O₂ molecules in amorphous In–Zn oxide (In:Zn = 1:1), from site to site", "method": "Plane-wave PAW DFT in our DFT code, at the one k-point (¼, ¼, ¼) and at the film's own fixed lattice. r²SCAN found the structures, with the middle of a smooth cutoff at 330 eV in the searches and then at 540 eV. HSE06, DD-PBE0 and HISS are single points at those structures, at 510 eV. DD-PBE0 has 1/ε∞ = 0.248 of exact exchange, by the film's calculated ε∞, and HISS is a double range-separated hybrid. An even number of electrons was relaxed without spin, and then tested for a lower magnetic state in r²SCAN, but not in the hybrids. \"HSE06, relaxed\" is no single point, but has each structure converged again in HSE06. At each charge DFT relaxed starting structures about the site. Where a first round of those gave a form of the wanted sort, with an even number of electrons, a learned potential proposed more. The lowest form of that sort was taken, which needn't be the lowest in the cell. Where hops were searched, it then settled, step by step, into any lower minimum that it reaches with its charge kept, either over less than 0.2 eV or, if that minimum is no hop away, by a way no higher than its lowest hop. The film wasn't annealed about it. The two added O stay bonded: as a molecule at 0, a superoxide at −1 and a peroxide at −2. Unlike other even forms, the molecule was relaxed with spin, as a triplet, and has to keep at least 1.4 of its spin of 2 on its own atoms. Two separate added O may lie lower, and so may the charge −4, as two oxide ions. The first starts lay within about 3.5 Å of the chosen O, and were followed wherever they relaxed to. No dispersion correction was added, which would lower a molecule's energy in the film. Its turning and rattling are treated as harmonic vibrations, which is crude in a wide void. A formation energy has the Fermi level at the same method's conduction edge, counts O from ½O₂ at rest, and has Kumagai and Oba's correction for a charge's images. A level (q/q′) is the Fermi level at which those charges' lowest forms tie. Unless they say otherwise, levels are counted from the same method's conduction edge in the perfect cell, with its atoms at rest, so a positive one is in the band. The valence edge is that cell's highest filled level, and a level under it means that the holes would rather be in the band. Two charges' forms may lie at different places, and what is calculated from both then includes the energy of that move. The edges are from a 2×2×2 mesh through Γ. Electrons that spread over more than a quarter of the atoms are the band's, and give no value. Atoms' charges and spins, lengths and harmonic wavenumbers are r²SCAN's, the last with all but the defect's own atoms held. A free energy adds the ideal gases, those atoms' modes and an O₂'s spin states, less the chosen O's three modes for each O of the film that those atoms include or replace, and no other change in the film's vibrations or edges. To see whether the glass itself had relaxed, each of r²SCAN's forms was undone and relaxed, which can miss a gain. A form one hop away wasn't, and may include one. It's the end of a hop that was recorded, and others may end lower. In, Ga and Zn count as bonded to O, F or N within 2.65, 2.35 and 2.5 Å, and to Cl within 0.35 more. Two anions are bonded within 2.1 Å, or 2.3 with Cl. A metal's count of O leaves out an added O₂. Its bond to O is broken or made if it passes that length by 0.15 Å on both sides. Coordinates are in Å from the middle of the defect's anions, or from the O that has most of a lone hole, as are a form's distances to the chosen site and to other forms. The film's change leaves out any atom that is added or taken out, with its bonds.", "film's_making": "The film is modelled by 7 cubic, periodic and stoichiometric cells of 162 atoms, with no surface and no hydrogen of their own. A learned potential cooled each from a melt, at 10 K/ps from 1,900 to 700 K, at no pressure. 5 more of this film's cells were dropped for beginning to crystallise. r²SCAN relaxed the cells to zero pressure, though a cube keeps a shear stress of about 1 GPa, and aged them: it put a vacancy (neutral, and +2) or a proton at each O, or a hydride beside each metal atom, relaxed, undid that and relaxed again, and kept any form that was over 0.04 eV lower with no O–O or metal–metal bond. A wider search can still find lower ones. A sputtered or ALD film isn't made so, and its structure may differ.", "known_errors": "At 30 sites of ten such defects in three compositions, r²SCAN's search was repeated with up to twice the starts and other random shakes. Of their 55 forms, 51 kept their energy within 0.05 eV. The other four differed by 0.3 to 0.5 eV (20 to 35% of r²SCAN's mean gap), two each way, so a search can miss a lower form. In cells four times as large, relaxed again in r²SCAN at the lower cutoff and with no new search, 55 formation energies moved by 0.13 eV, and 39 levels by 0.12 (root mean squares; both about 9% of that gap). Those of charged added O, of two holes and of two trapped electrons moved by up to 0.5. At the same structures, 16 r²SCAN levels differed in VASP by 0.04 eV, and 47 formation energies by 0.08 (root mean squares; 3 and 6% of that gap). From each method's conduction edge, 27 two-electron levels of added O, and of N, F or Cl in an O's place, lay on average 0.60 eV higher in r²SCAN than in the RPA with G₀W₀'s edge, and 0.42 higher in HSE06 (20 and 14% of G₀W₀'s gap). DD-PBE0's and HISS's differed from the RPA's by 2 and 4% of it (root mean squares).", "lab_check": "No energy or level of this defect in an amorphous film was compared with a measurement, so those and their trends with composition are unchecked. We found no sound measured energy of a peroxide of In, Ga or Zn. In crystals, the enthalpies of making Li₂O₂, SrO₂ and BaO₂ from their metals' oxides and O₂ were compared with measured ones, at 298 K and with r²SCAN's harmonic modes. HSE06's were too high by 0.29 eV for each added O (a root mean square; 49% of their size), which misses our bar of 0.2 eV, DD-PBE0's by 49%, HISS's by 41% and r²SCAN's by 27%. HSE06's changes between metals were off by 17% of the measured changes, within our bar of 50%. HSE06's gap of amorphous InGaZnO₄ is 21% under measured ones, and DD-PBE0's and HISS's are 8 to 9% over.", "cell": {"atoms": "In36 Zn36 O90", "side_Å": 12.82, "film's_density_g/cm³": 6.32}, "site": "cell 1, site 152, an O that was chosen beside its cell's widest void", "cell's_gap_eV": {"r²SCAN": 1.0, "HSE06": 2.09, "DD-PBE0": 2.76, "HISS": 2.97, "HSE06, relaxed": 2.17}, "calculated_static_permittivity_in_the_correction": 14.6, "charges": [{"charge": "0", "starting_structures": "28, of which 9 shared their charge with a band, or had another spin on the molecule", "it_is": "a triplet O₂ molecule", "bonds": ["O–O at 1.221 Å"], "its_anions": [{"atom": "O", "its_metals_(and_how_many_O_each_has)": "In at 2.39 Å (5 O)", "Bader_charge_e": -0.16, "spin": 0.78}, {"atom": "O", "its_metals_(and_how_many_O_each_has)": "In at 2.64 Å (5 O)", "Bader_charge_e": -0.08, "spin": 0.88}], "from_the_chosen_site_Å": 2.47, "film's_change": {"furthest_move": "O by 0.68 Å", "move_over_0.5_Å": "1 O"}, "atoms_within_3.5_Å_xyz": "O -0.18 0.05 0.58; O 0.18 -0.05 -0.58; O 0.00 2.41 -0.82; O -1.90 -1.84 -0.22; In 1.68 -0.16 2.07; O 1.49 -1.99 1.14; Zn -1.63 2.25 0.49; Zn 1.93 1.91 -0.85; O 0.52 -2.29 -1.70; In -1.43 -1.37 -2.21; O -2.09 1.05 1.89; O 2.81 0.93 0.58; O 1.55 0.88 -2.68; In -0.39 -3.07 1.05; Zn 1.75 -1.03 -2.60; O -1.57 0.59 -2.86; In -3.00 -0.77 1.37; O 0.83 1.77 2.84", "its_own_atoms'_wavenumbers_cm⁻¹": [1431, 278, 251, 182, 165, 158], "formation_energy_eV": {"r²SCAN": 1.06, "HSE06": 1.67, "DD-PBE0": 1.66, "HISS": 1.69, "HSE06, relaxed": 1.64}, "to_add_for_a_free_energy_eV": {"against": "0.2 bar of O₂", "100 °C": 0.67, "250 °C": 0.92}}, {"charge": "−1", "starting_structures": "14, of which 2 shared their charge with a band, or had another spin on the molecule", "it_is": "a superoxide ion", "bonds": ["O–O at 1.330 Å"], "its_anions": [{"atom": "O", "its_metals_(and_how_many_O_each_has)": "In at 2.42 Å (5 O)", "Bader_charge_e": -0.34, "spin": 0.53}, {"atom": "O", "its_metals_(and_how_many_O_each_has)": "In at 2.25 Å (5 O), Zn at 2.41 Å (4 O)", "Bader_charge_e": -0.49, "spin": 0.34}], "from_the_chosen_site_Å": 2.46, "film's_change": {"furthest_move": "O by 0.99 Å", "move_over_0.5_Å": "1 O", "bonds_broken": "1 In–O"}, "its_own_atoms'_wavenumbers_cm⁻¹": [1131, 375, 282, 247, 242, 191], "highest_filled_Kohn–Sham_level,_where_it's_over_the_valence_edge_and_lies_at_the_defect,_from_the_conduction_edge_eV": {"r²SCAN": -0.58, "HSE06": -1.74, "DD-PBE0": -2.42, "HISS": -2.78, "HSE06, relaxed": -1.52}, "formation_energy_eV": {"r²SCAN": 0.63, "HSE06": 1.05, "DD-PBE0": 0.73, "HISS": 0.63, "HSE06, relaxed": 1.0}, "of_which_the_images'_correction_in_r²SCAN_eV": 0.06, "to_add_for_a_free_energy_eV": {"against": "0.2 bar of O₂", "100 °C": 0.71}}, {"charge": "−2", "starting_structures": "40", "it_is": "a peroxide ion", "bonds": ["O–O at 1.463 Å"], "its_anions": [{"atom": "O", "its_metals_(and_how_many_O_each_has)": "Zn at 2.01 Å (4 O), In at 2.13 Å (5 O), Zn at 2.22 Å (4 O)", "Bader_charge_e": -0.73}, {"atom": "O", "its_metals_(and_how_many_O_each_has)": "In at 2.14 Å (5 O), In at 2.36 Å (6 O)", "Bader_charge_e": -0.67}], "from_the_chosen_site_Å": 2.97, "film's_change": {"furthest_move": "O by 1.84 Å", "move_over_0.5_Å": "2 O, 1 Zn and 1 In", "bonds_broken": "3 In–O and 1 Zn–O", "bonds_made": "2 In–O"}, "its_own_atoms'_wavenumbers_cm⁻¹": [883, 535, 447, 361, 303, 229], "highest_filled_Kohn–Sham_level,_where_it's_over_the_valence_edge_and_lies_at_the_defect,_from_the_conduction_edge_eV": {"r²SCAN": -0.31, "HSE06": -1.38, "DD-PBE0": -2.06, "HSE06, relaxed": -1.36}, "formation_energy_eV": {"r²SCAN": 0.49, "HSE06": 0.67, "DD-PBE0": 0.05, "HISS": -0.2, "HSE06, relaxed": 0.59}, "of_which_the_images'_correction_in_r²SCAN_eV": 0.31, "to_add_for_a_free_energy_eV": {"against": "0.2 bar of O₂", "100 °C": 0.78}}], "between_the_charges'_forms_in_r²SCAN_Å": {"0 and −1": 0.1, "0 and −2": 1.1, "−1 and −2": 1.1}, "levels_from_the_conduction_edge_eV": {"(0/−2)": {"r²SCAN": -0.28, "HSE06": -0.5, "DD-PBE0": -0.8, "HISS": -0.95, "HSE06, relaxed": -0.53}, "(0/−1)": {"r²SCAN": -0.43, "HSE06": -0.62, "DD-PBE0": -0.93, "HISS": -1.06, "HSE06, relaxed": -0.64}, "(−1/−2)": {"r²SCAN": -0.14, "HSE06": -0.39, "DD-PBE0": -0.68, "HISS": -0.83, "HSE06, relaxed": -0.42}}, "correlation_energy_U,_the_second_electron's_level_less_the_first's_eV": {"r²SCAN": 0.29, "HSE06": 0.23, "DD-PBE0": 0.25, "HISS": 0.23, "HSE06, relaxed": 0.22}, "stablest_of_these_charges_at_the_conduction_edge,_before_any_hop": {"r²SCAN": "−2", "HSE06": "−2", "DD-PBE0": "−2", "HISS": "−2", "HSE06, relaxed": "−2"}, "those_methods_agree_on_it": true, "note_on_the_runs": "A run of rough relaxations has up to four, with the time of all and the steps of the longest.", "run_times": ["rough r²SCAN relaxations of a search, in our DFT code, 7 runs (164 atoms): 471 to 2,690 s each on 8 vCPUs (AMD EPYC, Intel Xeon).", "rough r²SCAN relaxations of a search, in our DFT code, 28 runs (162 to 164 atoms): 98 to 1,768 s each on 4 vCPUs (AMD EPYC, Intel Xeon).", "relaxations with a learned potential, and not DFT, 2 runs (164 atoms): 5 to 6 s each on one shared H100.", "r²SCAN relaxation and single point, in our DFT code (164 atoms): 946 s on 16 vCPUs (AMD EPYC).", "single points in HSE06, DD-PBE0, HISS, with the search for lower states, in our DFT code, 3 runs (164 atoms): 52 to 298 s each on one H100.", "HSE06 relaxation and single point, in our DFT code, 3 runs (164 atoms): 24 to 71 s each on one H100.", "r²SCAN force constants by finite differences, in our DFT code, 4 runs (162 to 164 atoms): 218 to 2,491 s each on 8 vCPUs (AMD EPYC, Intel Xeon).", "r²SCAN relaxation and single point, in our DFT code, 4 runs (162 to 164 atoms): 176 to 326 s each on 8 vCPUs (AMD EPYC, Intel Xeon).", "the molecule O₂ in each method, in our DFT code (2 atoms): 44 s on one H200.", "rough r²SCAN relaxations of a search, in our DFT code (162 atoms): 13 s on one H200.", "r²SCAN relaxation and single point, in our DFT code (162 atoms): 11 s on one H200.", "single points in HSE06, DD-PBE0, HISS, with the search for lower states, in our DFT code (162 atoms): 38 s on one H200.", "HSE06 relaxation and single point, in our DFT code (162 atoms): 19 s on one H200.", "single points in r²SCAN, HSE06, DD-PBE0, HISS, with the search for lower states, in our DFT code (162 atoms): 113 s on one H200.", "single points in HSE06, with the search for lower states, in our DFT code (162 atoms): 45 s on one H200."]}